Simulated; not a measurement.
{"formula": "Y5Ir2In4", "space_group": "Pbam", "property": "surface energy and work function", "of": {"face": "(1 0 0)", "termination": "Y, with In at 0.41 Å beneath it as cut"}, "method": {"name": "r²SCAN on a slab", "program": "dft", "known_error": "In our r²SCAN tests, work functions were 0.2 eV too low on average and up to 0.7 (37 faces of 16 crystals), and five elements' mean surface energies within 21% of measurement; compounds' are untested."}, "notes": ["The surface stress is rough: in our test on one face of a metal, it went from 0.8 to 1.9 N/m with the mesh and the thickness.", "The cut isn't flat, but goes round some atoms.", "The cut breaks 18.2 Y–In (3.21 to 3.37 Å), 6.1 Y–Ir (2.98 Å), 6.1 Y–Y (3.50 to 3.59 Å), 3.0 In–In (3.27 Å) and 3.0 Ir–In (3.44 Å) bonds per nm², for the two new faces together.", "The slab is bare and stoichiometric. A learned potential (PET-OMat) chose its cut and starting positions, from which r²SCAN relaxed it. A reconstruction may have been missed, and no other thickness was tried.", "The values leave out spin–orbit coupling."], "structure": {"cell": {"a": 8.046, "b": 18.148, "c": 3.638}, "sites": [["Y", "2a", 0, 0, 0], ["Y", "4g", 0.1132, 0.4117, 0], ["Y", "4g", 0.2398, 0.2219, 0], ["Ir", "4h", 0.0129, 0.3041, 0.5], ["In", "4h", 0.0728, 0.8505, 0.5], ["In", "4h", 0.2093, 0.5687, 0.5]], "relaxed_in": "r²SCAN", "starting_structure": "a calculated one from the Materials Cloud three-dimensional crystals database, as copied in the data set Massive Atomic Diversity", "slab": {"atoms": 44, "thickness_A": 16.1, "surface_cell": {"a": 3.64, "b": 18.15, "gamma": 90.0}}}, "values": {"surface_energy_J_per_m2": 1.16, "work_function_eV": 3.3, "tensile_surface_stress_averaged_over_directions_N_per_m": 0.5, "outer_atoms_move_out_from_slab_middle_A": {"Y": -0.34}}, "ground_state": {"method": "r²SCAN", "program": "dft", "energy_above_hull_meV_per_atom": 0, "magnetic_order": "none"}, "run_times": {"this_property": ["The learned potential PET-OMat, first guess at the structure, which DFT may not use (22 atoms): 11 s on 4 vCPUs (AMD EPYC).", "The learned potential PET-OMat, screening and relaxations of candidate slabs, 3 runs (at most 112 atoms): from 46 s (1 face) to 4.3 min (14 faces) on 16 vCPUs, summing to 6.3 min.", "r²SCAN relaxation in a fixed cell, 6 runs (cell with vacuum): from 57 s (44 atoms, 30 k-points, 5 steps) to 4.8 min (88 atoms, 10 k-points, 6 steps) on 16 vCPUs, summing to 14 min.", "r²SCAN single point, 11 runs: from 44 s (22 atoms, 405 k-points) to 3.4 min (88 atoms, 24 k-points, cell with vacuum) on 16 vCPUs, summing to 16 min.", "Together these used 9.9 vCPU-hours.", "These runs were for 6 cuts of its faces together."]}}